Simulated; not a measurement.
{"formula": "GaSb", "space_group": "P6_3mc", "property": "infrared spectrum", "method": {"name": "r²SCAN+rVV10, from the harmonic vibrations at Γ and the Born charges, with the response to a field in r²SCAN", "program": "dft", "known_error": "In our tests of r²SCAN on 200 measured infrared and Raman lines of 41 crystals, half of the frequencies were within 1.6% and nine in ten within 7%, soft ones worst, but no intensity was compared with a measurement."}, "notes": ["By symmetry, the optical modes are 2E2, seen in Raman spectra alone; A1 + E1, seen in both Raman and infrared spectra; and 2B1, seen in neither.", "Only a few kinds of bond are examined in naming a mode's motion, so it may also stretch others.", "The lines are at their harmonic, transverse frequencies. Stability away from Γ wasn't calculated. Intensities are areas, averaged over directions and for a mole of the formula as it's written. A relative one has the largest as 100, and is null where symmetry forbids the line. Brackets give the direction of the field that is absorbed. Only the main shares of the kinetic energy are given.", "The remaining notes are on the crystal's structure and ground state.", "The ground state's two gaps alone don't show whether spin–orbit coupling has inverted the bands.", "With spin–orbit coupling a gap in r²SCAN+rVV10 is usually too narrow, unless the bands are inverted, so it needn't be nearer the real one than the gap without."], "caution": "Some of these results are doubtful; see the notes after them.", "values": {"infrared_active_lines": 2, "strongest_line_cm-1": 227, "its_intensity_km_per_mol": 112, "total_intensity_km_per_mol": 178, "highest_polar_longitudinal_frequency_cm-1": 235, "lines": [{"frequency_cm-1": 40, "symmetry": "E2", "relative_intensity": null, "raman_active": true, "kinetic_energy": "Sb 62%, Ga 38%"}, {"frequency_cm-1": 158, "symmetry": "B1", "relative_intensity": null, "raman_active": false, "kinetic_energy": "Sb 91%"}, {"frequency_cm-1": 204, "symmetry": "B1", "relative_intensity": null, "raman_active": false, "kinetic_energy": "Ga 91%"}, {"frequency_cm-1": 217, "symmetry": "E2", "relative_intensity": null, "raman_active": true, "kinetic_energy": "Ga 62%, Sb 38%", "motion": "stretches Ga–Sb"}, {"frequency_cm-1": 226, "symmetry": "A1 (∥ c)", "relative_intensity": 59, "raman_active": true, "kinetic_energy": "Ga 64%, Sb 36%", "motion": "stretches Ga–Sb"}, {"frequency_cm-1": 227, "symmetry": "E1 (⊥ c)", "relative_intensity": 100, "raman_active": true, "kinetic_energy": "Ga 64%, Sb 36%", "motion": "stretches Ga–Sb"}]}, "measured": ["Measured on GaSb (phase not stated): zone-centre LO phonon 29.8 meV, or 240 cm⁻¹ (single crystal, 4 K, optical reflectivity).", "Measured on GaSb (F-43m): zone-centre LO phonon 240.3 cm⁻¹.", "Measured on GaSb (zincblende, F-43m): zone-centre LO phonon 28.8 meV (300 K)."], "structure": {"cell": {"a": 4.301, "c": 7.094}, "sites": [["Ga", "2b", "1/3", "2/3", 0], ["Sb", "2b", "1/3", "2/3", 0.3737]], "relaxed_in": "r²SCAN+rVV10", "starting_structure": "a calculated one from the Materials Project"}, "ground_state": {"method": "r²SCAN+rVV10", "program": "dft", "energy_above_hull_meV_per_atom": 12, "magnetic_order": "none"}, "notes_on_the_results": {"notes": ["The Born charges, as means over directions and each element's atoms, are 1.64 for Ga and −1.64 for Sb.", "Spin–orbit coupling more than halves the gap in r²SCAN+rVV10, so these values, which leave it out, may be far off.", "The remaining notes are on the crystal's structure and ground state.", "The crystal lies 12 meV per atom above another structure of this formula, one from the Materials Project in space group F-43m.", "In r²SCAN+rVV10, a gap as narrow as this crystal's is often half the real one, or less."]}, "run_times": {"this_property": ["r²SCAN+rVV10 finite-difference Γ-point phonons with their ground state (4 atoms, 486 k-points): 21 s on 16 vCPUs (AMD EPYC).", "r²SCAN DFPT permittivity and Born charges with their ground state (4 atoms, 486 k-points, 1,568-point k-mesh for the density and further k-points of its own for the field's response): 4.0 min on 4 vCPUs (AMD EPYC).", "Together these used 22 vCPU-minutes."]}}